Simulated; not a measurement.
{"step": "Mo((CH3)3CN)2Cl2* → Mo((CH3)3CN)2Cl* + Cl*", "covered_by": "Zn*, 25 in the cell, or 14.3 a nm²", "face": "Mo(110)", "about": "Part of a network of reactions for the thermal atomic layer deposition of Mo on itself. The slab was cut from the crystal at rev-vdW-DF2's lattice (a = 3.149 Å), and is 6.7 Å thick, with its lowest 50% of atoms held. In rev-vdW-DF2's tests of this slab with Cl, CO and an adatom, a finer k-mesh than the energies' moved an energy of adsorption by up to 0.03 eV (1.5%), a wider cell (where the site was the same) by 0.02 eV (0.8%), and more held layers by 0.02 eV (0.9%), where the percentages are of those energies' mean size. ", "method": "Plane-wave PAW DFT in our DFT code. rev-vdW-DF2 made the structures and vibrations, from starts that learned potentials proposed, and r²SCAN+rVV10, optB88-vdW and RPBE are single points on those structures. optB88-vdW is close kin to rev-vdW-DF2, so their agreement shows little. RPBE has no dispersion, so it binds large fragments too weakly, to the slab and to each other. A star marks what is adsorbed. Energies are electronic, with no zero-point energy unless they say so. PET-MAD ran with D3 dispersion. The slab is Mo100, with its lowest 50 atoms held, in a cell of 1.75 nm² by 30 Å, with a dipole correction. Its k-mesh is 2×2 shifted for structures and 3×3 for energies, which are extrapolated from a Gaussian smearing of 0.2 eV. Each energy had a search for lower electronic states. rev-vdW-DF2's also tested for a magnet, and the other methods have spin only where it found one. In a bond or a structure the slab's atoms are marked (s) and the layer's (l), and z is from the slab's highest atom under the layer alone. Atoms count as bonded within 1.22 times the sum of their covalent radii plus 0.1 Å, and hollows of different stacking aren't told apart. Wavenumbers are with the slab held still, so by the reduced mass the stretch of a bond to one of its atoms is too low, by up to about half where that atom is much the lighter. The layer is held still too, so the stretch of a heavy atom's bond to one of its light atoms can be several times too low. The layer serves as the surface. Its atoms stay near their places in the lowest arrangement found in which all touch the slab, and none of the slab's moves by over about 1.8 Å. Each energy is taken against that layer alone. Whatever the equation names is added to the whole layer. Whether such a layer would form, or last at a process's temperature, isn't tested here. Each reactant and product is at its lowest found, in a cell of its own with the whole layer.", "the_layer_alone_in_rev-vdW-DF2": {"copies_by_their_bonds": {"Zn to 4 Mo": 25}, "contacts_of_bonding_length_between_copies": {"Zn–Zn": 50}}, "search": "The learned potential PET-MAD began 18 scans and 40 guesses with the bonds half made, and refined the lowest. DFT tried 3 of its lowest paths, and a lower one may exist. Moves between sites are taken to be faster than the step.", "known_errors": ["Against 15 barriers of small molecules on Ru, Rh, Ir and NiAl, derived from measurements (three are those of functionals that match molecular beams, one of them RPBE), the mean absolute error was 0.41 eV (46% of the mean size) in rev-vdW-DF2, 0.50 (55%) in r²SCAN+rVV10, 0.35 (39%) in optB88-vdW and 0.16 (18%) in RPBE. On average rev-vdW-DF2 put the 7 from the gas 0.56 eV (77%) too low, the 5 splittings on the surface 0.29 eV (31%) too low and the 3 recombinations 0.28 eV (22%) too high. In rev-vdW-DF2, 29 differences between them of over 0.2 eV (0.87 on average) were 58% off, and 86% had the right sign. So rev-vdW-DF2 missed our pass mark (0.2 eV and 25%, with differences under 50% off and 85% right in sign). RPBE met it. Trends between faces are barely tested. No measured case had a halogen, a precursor or a large ligand, or was on Mo or a silicide.", "In all 26 whole reactions that were checked against tabulated enthalpies (of metal halides, carbonyls and RuO₄), all four methods put the way from the gaseous precursor to the film too far uphill, by a mean 1.6 to 1.9 eV a molecule (47% to 57% of the mean size). Their spread doesn't show this error, and how it's shared among the steps is unknown.", "That check is of clean faces. Among spectators only two values were checked, water's binding among O on Ru and CO's barrier to burning among O on Rh (with 0.44 of a layer, against the measured 0.5), and the mean absolute error was 0.18 eV (20% of the mean size) in rev-vdW-DF2, 0.33 (37%) in r²SCAN+rVV10, 0.18 (21%) in optB88-vdW and 0.27 (30%) in RPBE. These are too few for a pass.", "A lower arrangement may exist. A fragment that is no step's reactant has seldom had such a start.", "Of 161 random states and tops on covered faces, a search twice as long from another seed found one lower by over 0.1 eV for 29 (18%), by 1.12 eV at most, and only a higher one for 25. It found one for 1 of the 2 that had none.", "In 14 random cases with no spin in the narrower cells, VASP's r²SCAN+rVV10 gave the saddles' heights over their two ends within 0.008 eV of this program's on average (1.0% of their mean size), and 0.04 eV at worst."], "outcome": "The top is a saddle that was converged on DFT's forces, with a negative curvature along its mode. DFT relaxations from its two sides gave the structures before and after it. Those could stop at 0.05 eV/Å, so either may be a shelf and no true minimum.", "top_above_the_reactants_eV": {"covered": {"rev-vdW-DF2": 0.01, "r²SCAN+rVV10": 0.01, "optB88-vdW": 0.0, "RPBE": -0.02, "range": "0.03 eV, of values near zero (0.01 eV without RPBE)"}, "clean": {"rev-vdW-DF2": 0.11, "r²SCAN+rVV10": 0.06, "optB88-vdW": 0.23, "RPBE": 0.56}}, "top_above_the_free_molecule_eV": {"covered": {"rev-vdW-DF2": -1.38, "r²SCAN+rVV10": -1.97, "optB88-vdW": -1.59, "RPBE": 0.81, "range": "2.78 eV, 193% of their mean size (0.59 eV without RPBE)", "signs": "differ, but only by RPBE's"}, "clean": {"rev-vdW-DF2": -5.42, "r²SCAN+rVV10": -6.06, "optB88-vdW": -5.31, "RPBE": -1.76}}, "rise_of_the_top_from_the_clean_face_eV": {"rev-vdW-DF2": 4.04, "r²SCAN+rVV10": 4.09, "optB88-vdW": 3.73, "RPBE": 2.58, "range": "1.51 eV, 42% of their mean size (0.36 eV without RPBE)", "signs": "agree"}, "rates": {"about": "By transition-state theory, at kT/h over the highest in free energy of the top and the two sides, with no tunnelling, diffusion or count of equivalent paths. Where two fragments meet, a constant is per site, and is to be multiplied by both coverages. The adsorbate's atoms vibrate harmonically on a rigid slab, with imaginary modes and those under 50 cm⁻¹ raised to that, which understates the entropy of what is loosely bound. They leave out the layer's own vibrations and the entropy of its arrangements. The products apart have no energy here, so no rise to them is counted.", "°C": [200, 300, 400], "forward": {"rev-vdW-DF2_zero_point_change_to_the_top_eV": 0.0, "rev-vdW-DF2_prefactor_over_the_top_at_300_°C_per_s": "2.3e+12", "log10_rate_constant_per_s": {"rev-vdW-DF2": [12.3, 12.3, 12.3], "r²SCAN+rVV10": [12.2, 12.3, 12.3], "optB88-vdW": [12.3, 12.3, 12.4], "RPBE": [12.6, 12.6, 12.6], "range": [0.4, 0.3, 0.3], "range_without_RPBE": [0.1, 0.0, 0.1]}}, "from_the_gas": {"about": "Of an ideal gas that is trapped at every collision, and then either leaves or takes this step, on 15 sites a nm².", "collisions_per_site_and_s_at_10_Pa": [4600.0, 4200.0, 3900.0], "log10_chance_per_collision": {"rev-vdW-DF2": [0.0, 0.0, 0.0], "r²SCAN+rVV10": [0.0, 0.0, 0.0], "optB88-vdW": [0.0, 0.0, 0.0], "RPBE": [-15.8, -14.2, -13.0], "range": [15.8, 14.2, 13.0], "range_without_RPBE": [0.0, 0.0, 0.0]}}}, "in_rev-vdW-DF2": {"apart": {"Mo((CH3)3CN)2Cl2*": "Mo to 3 Zn; N to 1 Zn; Cl to 1 Zn (×2)"}, "along_the_path": {"before": {"eV_against_the_top_on_the_structures_mesh": -0.01, "parting_Mo1–Cl31_Å": 2.79, "bonded": "Mo to 3 Zn; N to 1 Zn; Cl to 1 Zn (×2)"}, "top": {"eV_against_the_top_on_the_structures_mesh": 0.0, "parting_Mo1–Cl31_Å": 2.98, "bonded": "Mo to 3 Zn; N to 1 Zn; Cl to 1 Zn (×2)"}, "after": {"eV_against_the_top_on_the_structures_mesh": -0.17, "parting_Mo1–Cl31_Å": 4.13, "bonded": "Mo to 4 Zn; N to 1 Zn; Cl to 1 Zn; Cl to 3 Zn"}}, "at_the_top": {"bonds_to_the_slab_Å": {"Mo1–Zn(l)": [2.6, 2.97, 3.06], "N15–Zn(l)": [2.17], "Cl30–Zn(l)": [2.45], "Cl31–Zn(l)": [2.31]}, "own_bonds_Å": {"C2–C6": 1.53, "C6–C7": 1.54, "C6–C11": 1.53, "Mo1–N15": 1.82, "C6–N15": 1.48, "C16–C20": 1.54, "C20–C21": 1.54, "C20–C25": 1.54, "Mo1–N29": 1.74, "C20–N29": 1.45, "Mo1–Cl30": 2.46, "Mo1–Cl31": 2.98}, "bader_charge_e": -0.86, "bader_charges_e": {"Mo1": 1.56, "C2": 0.01, "C6": 0.35, "C7": 0.02, "C11": 0.02, "N15": -1.05, "C16": 0.03, "C20": 0.38, "C21": 0.03, "C25": 0.02, "N29": -0.99, "Cl30": -0.59, "Cl31": -0.63}, "work_function_eV": {"the_layer_alone": 4.58, "with_it": 4.1}, "wavenumbers_cm-1": "34i 29 35 45 51 57 70 87 95 111 115 134 148 163 170 205 213 215 225 233 264 265 270 279 284 298 303 351 355 371 374 458 485 512 536 565 619 786 787 890 897 901 902 927 936 985 1003 1006 1011 1015 1133 1148 1186 1188 1191 1199 1203 1330 1333 1335 1340 1363 1369 1410 1415 1416 1424 1431 1433 1435 1439 1439 1443 1457 1464 2910 2914 2934 2939 2948 2949 2979 2982 3000 3006 3013 3015 3017 3022 3024 3026 3030 3052", "structure_Å": "Mo1 0.00 0.00 4.45; C2 2.68 -3.14 5.30; H3 3.26 -3.25 4.37; H4 1.77 -3.76 5.23; H5 3.30 -3.52 6.12; C6 2.32 -1.67 5.55; C7 1.61 -1.59 6.92; H8 1.35 -0.55 7.16; H9 0.69 -2.19 6.91; H10 2.28 -1.98 7.70; C11 3.58 -0.80 5.56; H12 3.32 0.26 5.68; H13 4.24 -1.10 6.39; H14 4.15 -0.90 4.62; N15 1.38 -1.19 4.51; C16 -0.58 2.00 7.76; H17 -1.61 1.90 7.39; H18 -0.54 2.81 8.50; H19 -0.29 1.06 8.25; C20 0.38 2.31 6.59; C21 1.83 2.43 7.08; H22 2.51 2.61 6.23; H23 1.92 3.29 7.77; H24 2.15 1.53 7.61; C25 -0.04 3.61 5.89; H26 0.64 3.83 5.05; H27 0.01 4.45 6.60; H28 -1.07 3.53 5.50; N29 0.29 1.23 5.64; Cl30 -1.72 -1.75 4.61; Cl31 -2.62 1.43 4.44; Zn(l) 1.52 -1.49 2.37; Zn(l) 0.64 1.25 2.26; Zn(l) -1.35 -1.58 2.20; Zn(l) -2.12 1.12 2.20"}}, "notes": ["On the clean face, the Mo–Cl distance is already 3.14 Å in the minimum before the saddle, which is past what counts as a bond. ", "In RPBE the reactant lies above the free molecule at this structure, so barriers and rates from that state mean little there."], "doubts": ["Some of these results are doubtful; see the notes after them."], "notes_on_the_results": {"doubts": ["In rev-vdW-DF2 1 of 5 starts of Mo((CH3)3CN)2Cl2* didn't stay as they were. The lowest of those became Mo((CH3)3CN)2Cl* + Cl*, 0.19 eV below the given state, which may be short-lived.", "In rev-vdW-DF2 1 of 5 starts of Mo((CH3)3CN)2Cl2* on the clean face didn't stay as they were. The lowest of those became Mo((CH3)3CN)2Cl* + Cl*, 0.01 eV below the given state, which may be short-lived.", "On PET-MAD 58 of 112 starts of Mo((CH3)3CN)2Cl2* on the clean face broke up, so it may split as it lands. Its state is only the lowest that stayed whole."]}, "run_times": ["a search for a fragment's layers with the learned potential PET-MAD (137 atoms): 2,254 s on 16 vCPUs (AMD EPYC).", "anneals by molecular dynamics, and relaxations with a learned potential, and not DFT (125 atoms): 164 s on one shared H100.", "relaxations with a learned potential, and not DFT (125 atoms): 1 s on one shared H100.", "rev-vdW-DF2 relaxation of a slab in our DFT code (125 atoms): 340 s on 16 vCPUs (Intel Xeon).", "rev-vdW-DF2 single point on a slab in our DFT code, with a search for lower electronic states, 2 runs (125 atoms): 141 to 815 s each on 16 vCPUs (AMD EPYC, Intel Xeon).", "a search for a fragment's poses with the learned potential PET-MAD (156 atoms): 2,491 s on 16 vCPUs (Intel Xeon).", "a search for a step's saddles with the learned potential PET-MAD (156 atoms): 1,214 s on 16 vCPUs (AMD EPYC).", "rev-vdW-DF2 search for a saddle and its ends in our DFT code, with the learned potential PET-MAD choosing the steps (156 atoms): 3,184 s on 16 vCPUs (AMD EPYC).", "a run of our DFT code that needed more memory, 2 runs (125 to 156 atoms): 448 to 628 s each on 16 vCPUs (Intel Xeon).", "rev-vdW-DF2 single point on a slab in our DFT code, with a search for lower electronic states, 2 runs (125 to 156 atoms): 629 to 697 s each on 32 vCPUs (Intel Xeon).", "r²SCAN+rVV10 single point on a slab in our DFT code, with a search for lower electronic states, 2 runs (125 to 156 atoms): 583 to 1,490 s each on 16 vCPUs (AMD EPYC).", "optB88-vdW single point on a slab in our DFT code, with a search for lower electronic states, 2 runs (125 to 156 atoms): 202 to 307 s each on 16 vCPUs (Intel Xeon).", "RPBE single point on a slab in our DFT code, with a search for lower electronic states, 2 runs (125 to 156 atoms): 145 to 209 s each on 16 vCPUs (AMD EPYC, Intel Xeon).", "rev-vdW-DF2 force constants of an adsorbate by finite differences in our DFT code, 6 runs (156 atoms): 1,805 to 6,926 s each on 16 vCPUs (AMD EPYC, Intel Xeon)."]}